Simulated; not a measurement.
{"formula": "EuBiVO5", "space_group": "P-1", "property": "electric field gradients and quadrupole couplings", "method": {"name": "r²SCAN", "program": "dft", "known_error": "In our tests on 74 crystals, none a known magnet or with a U, 83 quadrupole couplings lay typically 10% from the measured ones, but small ones can be far off, and in four salts with nearly degenerate d orbitals Fe's Mössbauer splittings were mostly 1.6 to 3 times too large."}, "notes": ["The gradients are for atoms at rest. Vzz is the tensor's principal value of largest size. A coupling is the size of eQVzz/h, for the isotope's tabulated quadrupole moment Q (Stone, IAEA, INDC(NDS)-0833, 2021, and for Bi arXiv:2503.19488). A site's number counts its element's sites in the structure's order. The gradients are calculated with harder PAW data than usual, which can change the gradients at elements other than Bi by about a tenth.", "Spin–orbit coupling is left out, which can move the gradients at and beside Eu and Bi. In our tests it moved some heavy elements' by next to nothing, and Bi's in Bi₂Se₃ by over half.", "We haven't compared a gradient at Eu with measurement, so the known error doesn't cover it.", "The gradients are those of the magnetic state, whose order, uneven filling of the orbitals or slight distortion can give a site a gradient or an asymmetry that the structure's symmetry forbids. Where it makes a site's atoms differ, the largest is given. An NQR line leaves out the hyperfine field of that order, which would split it.", "The remaining notes are on the crystal's structure and ground state.", "r²SCAN can make the volume of a compound of divalent Eu 5% too small.", "r²SCAN can choose the wrong magnetic order in a metal."], "caution": "Some of these results are doubtful; see the notes after them.", "values": {"sites": {"Eu": {"Vzz_1e21_V_per_m2": 7.33, "asymmetry": 0.81, "isotope": "151Eu", "quadrupole_coupling_size_MHz": 160, "highest_NQR_line_MHz": 43.7}, "Bi": {"Vzz_1e21_V_per_m2": -66.4, "asymmetry": 0.28, "Vzz_axis": "at 16° to its shortest bond (to O)", "isotope": "209Bi", "quadrupole_coupling_size_MHz": 678, "highest_NQR_line_MHz": 112}, "V": {"Vzz_1e21_V_per_m2": 2.77, "asymmetry": 1.0, "isotope": "51V", "quadrupole_coupling_size_MHz": 3.48, "highest_NQR_line_MHz": 0.665}, "O1": {"Vzz_1e21_V_per_m2": 2.1, "asymmetry": 0.25, "isotope": "17O", "quadrupole_coupling_size_MHz": 1.3, "highest_NQR_line_MHz": 0.385}, "O2": {"Vzz_1e21_V_per_m2": 0.56, "asymmetry": 0.92, "isotope": "17O", "quadrupole_coupling_size_MHz": 0.349, "highest_NQR_line_MHz": 0.094}, "O3": {"Vzz_1e21_V_per_m2": 6.58, "asymmetry": 0.56, "isotope": "17O", "quadrupole_coupling_size_MHz": 4.07, "highest_NQR_line_MHz": 1.16}, "O4": {"Vzz_1e21_V_per_m2": 3.3, "asymmetry": 0.5, "isotope": "17O", "quadrupole_coupling_size_MHz": 2.04, "highest_NQR_line_MHz": 0.587}, "O5": {"Vzz_1e21_V_per_m2": 2.49, "asymmetry": 0.66, "isotope": "17O", "quadrupole_coupling_size_MHz": 1.54, "highest_NQR_line_MHz": 0.432}}}, "structure": {"cell": {"a": 5.729, "b": 6.984, "c": 7.125, "alpha": 104.33, "beta": 111.44, "gamma": 99.31}, "sites": [["Eu", "2i", 0.1847, 0.1089, 0.3278], ["Bi", "2i", 0.4136, 0.7446, 0.972], ["V", "2i", 0.1869, 0.6577, 0.3783], ["O", "2i", 0.0492, 0.4042, 0.2119], ["O", "2i", 0.0439, 0.2181, 0.6183], ["O", "2i", 0.2536, 0.9972, 0.9669], ["O", "2i", 0.3929, 0.6745, 0.6339], ["O", "2i", 0.3917, 0.8106, 0.3072]], "relaxed_in": "r²SCAN", "starting_structure": "a calculated one from the Open Quantum Materials Database"}, "ground_state": {"method": "r²SCAN", "program": "dft", "energy_above_hull_meV_per_atom": 0, "magnetic_order": "ferromagnetic", "kind_of_order_is_decided_in_this_method": false}, "notes_on_the_results": {"notes": ["By Löwdin's projections, Bi's p orbital along the axis of Vzz holds 0.69 electrons, and the two across it 0.49 each on average. These counts move charge from anions to cations, so they compare only between sites with like neighbours, and to about 0.03 electron. In our tests an imbalance of under 0.2 electron followed the gradient poorly.", "At Eu, V, O1, O2, O3, O4 and O5, a coarser mesh of k-points may change the gradient by up to a quarter, or by 0.04 × 10²¹ V/m² where it is small.", "Where the asymmetry is near 1, Vzz's sign and axis say little.", "The remaining notes are on the crystal's structure and ground state.", "The magnetic order is undecided, since the lowest states are too close to rank with confidence.", "r²SCAN puts europium's filled 4f states too high, which often closes a gap, and then makes its magnetic order unreliable. In that functional the crystal's electrons nearly fill whole bands, so the real one may well be a semiconductor.", "Spin–orbit coupling takes the ground state's density of states at the Fermi level from 0.42 to 0.67 per eV per atom. So large a change may come from a sharp peak, and is then unreliable."]}, "run_times": {"this_property": ["r²SCAN single point with electric field gradients, 2 runs (16 atoms, spin-polarised, 800 eV cutoff): 8.9 min (378 k-points) and 49 min (792 k-points) on 16 vCPUs (Intel Xeon).", "r²SCAN single point (16 atoms, 396 k-points, spin-polarised): 3.7 min on 16 vCPUs (Intel Xeon).", "Together these used 17 vCPU-hours."]}}